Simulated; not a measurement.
{"formula": "MgH4S2Cl2", "space_group": "C2/m", "property": "relaxed structure and formation energy", "method": {"name": "r²SCAN+rVV10", "program": "dft", "known_error": "On molecular and organic crystals with hydrogen in our tests, none with a Hubbard U, it put 14 formation energies 0.1 eV per atom below their measured enthalpies, and made volumes 5% too small, on average. Its competing phases and elements may have used any of our builds. Put on one zero, their energies agreed within 0.13 meV per atom in nine of ten, but about one magnetic run in fifty ended in another state."}, "notes": ["The hull is built from a list of measured and predicted phases of these elements, in the same method. Most of those were relaxed by a learned potential and then loosely by DFT, which in a few left the potential's cell as it was.", "The formation energy leaves out zero-point energy, which matters with so much hydrogen.", "The formation energy is relative to hcp Mg, H₂ molecules, orthorhombic S₈ and Cl₂ molecules.", "Our list of phases has no other structure of this formula, so none was compared.", "The gap in r²SCAN+rVV10 is typically 20 to 30% too narrow, by our tests."], "values": {"formation_energy_eV_per_atom": -0.803, "energy_above_hull_meV_per_atom": 57, "cohesive_energy_eV_per_atom": 3.02, "band_gap_eV": 4.18, "gap_is_direct": true, "least_direct_gap_eV": 4.18, "density_g_per_cm3": 1.84, "volume_Å3_per_atom": 16.39, "magnetic_order": "none", "dimensions_of_bonding": 1, "is_polar": false, "nearest_neighbours_Å": {"H–S": 1.34, "Mg–Cl": 2.43}, "neighbours": {"Mg": "4 Cl (2 at 2.43 and 2 at 2.50 Å) and 2 S at 2.70 Å [MgCl₄S₂ octahedron, angles 86 to 94°]", "H": "1 S at 1.34 Å, facing 1 Cl at 2.49 Å (S–H···Cl 171°)", "S": "2 H at 1.34 Å (98° apart) and 1 Mg at 2.70 Å", "Cl": "2 Mg at 2.43 and 2.50 Å (94° apart)"}, "shortest_distances_of_other_pairs_Å": {"Mg–Mg": 3.61}, "lowest_mixture_of_other_formulas": [{"formula": "H2S", "space_group": "Pbcm", "share_of_atoms": 0.667, "formation_energy_eV_per_atom": -0.175, "structure_is_from": "the Materials Project"}, {"formula": "MgCl2", "space_group": "R-3m", "share_of_atoms": 0.333, "formation_energy_eV_per_atom": -2.229, "structure_is_from": "the Materials Project"}], "energy_above_that_mixture_meV_per_atom": 57}, "structure": {"cell": {"a": 7.541, "b": 10.843, "c": 3.611, "beta": 92.51}, "sites": [["Mg", "2a", 0, 0, 0], ["H", "8j", 0.097, 0.3307, 0.204], ["S", "4g", 0, 0.2493, 0], ["Cl", "4i", 0.2227, 0, 0.5053]], "relaxed_in": "r²SCAN+rVV10", "before_relaxation": {"source": "a calculated one from the Open Quantum Materials Database", "space_group": "C2/m", "cell": {"a": 7.832, "b": 10.371, "c": 3.63, "beta": 93.57}, "sites": [["Mg", "2a", 0, 0, 0], ["H", "8j", 0.0968, 0.3444, 0.204], ["S", "4g", 0, 0.2589, 0], ["Cl", "4i", 0.2142, 0, 0.5151]]}}, "notes_on_the_results": {"notes": ["DFT reaches this structure both by itself and after a learned potential has taken the relaxation's first steps. No distortion of lower symmetry was looked for, except any that an order of spins or orbitals brings, so the crystal may be unstable against one.", "Through its 2 S and 4 Cl, Mg shares edges with 2 Mg.", "The strongest bonds, judged by their lengths, form chains, and the shortest contact between those is H–Cl at 2.49 Å. Between atoms other than H it is S–S at 3.77 Å.", "No moments survive from a start with parallel spins.", "The band gap is direct, at Γ."]}, "run_times": {"relaxation_and_ground_state": ["The learned potential PET-MAD, first guess at the structure, which DFT may not use (9 atoms): 17 s on 4 vCPUs (AMD EPYC).", "r²SCAN+rVV10 single point, 2 runs (9 atoms, 72 k-points, spin-polarised): 9 to 16 s each on 4 vCPUs (Intel Xeon).", "r²SCAN+rVV10 relaxation, 2 runs (9 atoms): 7 s (250 k-points, 2 steps) and 10 s (72 k-points, 10 steps) on 16 vCPUs (Intel Xeon).", "r²SCAN+rVV10 relaxation, 2 runs (9 atoms, 45 k-points): 10 s (5 steps) and 10 s (6 steps) on 4 vCPUs (Intel Xeon).", "r²SCAN+rVV10 single point with band energies (9 atoms, 72 k-points, bands at 132 k-points): 5 s on 16 vCPUs (Intel Xeon).", "r²SCAN+rVV10 single point with band energies (9 atoms, 72 k-points, bands at 5 k-points): 6 s on 4 vCPUs (Intel Xeon).", "Together these used 10 vCPU-minutes."]}}